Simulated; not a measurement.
{"formula": "SrPdIn2", "space_group": "Cmcm", "property": "phonon-limited electrical resistivity", "method": {"name": "Harmonic phonons and their coupling to the electrons by linear response in r²SCAN, without spin–orbit coupling, and then the Boltzmann equation, whose result our own script scales to the converged plasma energy", "program": "dft", "known_error": "In our tests it gave 0.35 to 1.6 times the measured resistivities of 37 compounds, and typically 0.85 times."}, "notes": ["The mesh of phonons stands for a supercell 11 Å wide. The electrons' smearing of 0.4 eV, with which the phonons were calculated, can hide a weak charge-density wave. For the sums over the Fermi surface, the phonons and their coupling were interpolated onto a much denser mesh.", "The resistivity that is given without an axis is the inverse of the conductivity's mean over directions, the mean free path is a mean too, and the plasma energy a root mean square.", "The mean free path isn't scaled to the converged plasma energy, and its convergence with the mesh for the Fermi surface wasn't checked. With an eighth of the points on the mesh for the Fermi surface, the resistivity comes out within 1%, and the wire's differs by under 1%. The full mesh's density of states is within 3% of the converged one. The phonons' own mesh wasn't refined. At q = (0, 0, 0.5), q = (0, 1, 0), q = (0.5, 0.5, 0) and q = (0.5, 0.5, 0.5) in the reciprocal axes of the cell that is given, where a distortion would double the primitive cell, the phonons are merely interpolated, so an instability there could be missed.", "In our tests on 20 superconductors, λ in r²SCAN was typically 1.5 times the value inferred from experiment."], "structure": {"cell": {"a": 4.53, "b": 11.004, "c": 7.934}, "sites": [["Sr", "4c", 0, 0.0592, 0.25], ["Pd", "4c", 0, 0.78, 0.25], ["In", "8f", 0, 0.3461, 0.0548]], "relaxed_in": "r²SCAN", "starting_structure": "a calculated one from the Materials Project"}, "values": {"resistivity_300K_microohm_cm": 21, "resistivity_by_axis_300K_microohm_cm": {"a": 23, "b": 28, "c": 16}, "resistivity_rise_300K_percent_per_K": 0.34, "resistivity_77K_microohm_cm": 4.5, "resistivity_of_8nm_wire_along_best_of_three_axes_300K_microohm_cm": 32, "current_weighted_mean_free_path_300K_nm": 9.2, "drude_lifetime_300K_fs": 12, "electronic_thermal_conductivity_by_wiedemann_franz_300K_W_per_m_K": 34, "plasma_energy_eV": 4.4, "plasma_energy_by_axis_eV": {"a": 4.2, "b": 3.8, "c": 5.0}, "root_mean_square_fermi_speed_1e6_m_per_s": 0.66, "states_of_both_spins_at_fermi_level_per_eV_per_atom": 0.42, "electron_phonon_coupling_lambda": 0.37, "transport_electron_phonon_coupling": 0.36, "phonon_energy_below_which_half_of_the_transport_coupling_lies_meV": 9.9, "phonon_energy_below_which_half_of_the_resistivity_at_77K_lies_meV": 9.2}, "ground_state": {"method": "r²SCAN", "program": "dft", "energy_above_hull_meV_per_atom": 0, "magnetic_order": "none"}, "notes_on_the_results": {"notes": ["In μΩ cm, the resistivity is 1207 times the transport coupling, λ_tr, over the square of the plasma energy in eV, times 0.98 for how fully 300 K excites the phonons, and times 0.96 for the rest: the current favours the states that scatter least, and the bands change within kT of the Fermi level. The rise with temperature and the value at 77 K are by Ziman's formula, which at 77 K lay 10 to 80% above the full Boltzmann equation in our tests.", "The wire is a square one along c, the best of three directions at right angles, whose walls scatter every electron diffusely. Wires in other directions may differ: in our two tests on cubic metals, they gave up to 7% more in NiAl, and about twice as much in ReO₃."]}, "run_times": {"this_property": ["r²SCAN single point, 2 runs (8 atoms): 8 s (48 k-points) and 29 s (480 k-points) on 4 vCPUs (Intel Xeon).", "r²SCAN relaxation, 2 runs (8 atoms, 5 steps): 12 s (480 k-points) and 15 s (240 k-points) on 16 vCPUs (AMD EPYC).", "r²SCAN DFPT electron–phonon coupling with its ground state, Boltzmann resistivity and Eliashberg equations (8 atoms, 162 k-points, 6-point q-mesh, 3,072-point fine k- and q-mesh): 41 min on 60 vCPUs (Intel Xeon).", "Together these used 42 vCPU-hours."]}}